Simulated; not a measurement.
{"formula": "CaAgZn2Ga2", "space_group": "P-3m1", "property": "plasma frequency and Fermi velocity", "method": {"name": "r²SCAN", "program": "The DFT code and BoltzTraP2 26.3.1", "known_error": "In our tests on 28 metals, its plasma frequencies missed the measured ones by 13% in the median and were mostly too high, most of all in the magnets Fe and FeSn, at 1.7 and 2.6 times the measured."}, "notes": ["BoltzTraP2 interpolated the bands from 238 irreducible k-points. The sums over the Fermi surface are at 300 K, without spin–orbit coupling. The plasma frequency is Drude's, unscreened. All electrons are taken to have one mean free path λ, which isn't calculated. Correlations that make electrons heavier are left out."], "structure": {"cell": {"a": 4.322, "c": 6.987}, "sites": [["Ca", "1a", 0, 0, 0], ["Ag", "1b", 0, 0, 0.5], ["Zn", "2d", "1/3", "2/3", 0.3103], ["Ga", "2d", "1/3", "2/3", 0.7201]], "relaxed_in": "r²SCAN", "starting_structure": "a calculated one from the Alexandria database"}, "values": {"plasma_frequency_eV": 6.06, "rms_fermi_velocity_1e5_m_per_s": 9.2, "resistivity_times_mean_free_path_1e-16_ohm_m2": 12.6, "lowest_plasma_frequency_eV": 4.6, "highest_plasma_frequency_eV": 6.67, "resistivity_times_mean_free_path_along_best_axis_1e-16_ohm_m2": 10.6, "resistivity_times_mean_free_path_along_worst_axis_1e-16_ohm_m2": 20.2}, "ground_state": {"method": "r²SCAN", "program": "dft", "energy_above_hull_meV_per_atom": 89, "magnetic_order": "none"}, "notes_on_the_results": {"notes": ["The plasma frequency is 6.67 eV in the ab plane and 4.60 along c, with a root mean square of 6.06. On their own k-mesh, these sums have 0.31 states per eV and atom at the Fermi level.", "The resistivity times λ is 10.6 × 10⁻¹⁶ Ω m² in the ab plane and 20.2 along c, with a harmonic mean of 12.6."]}, "run_times": {"this_property": ["r²SCAN single point with band energies, 2 runs (6 atoms, 450 k-points): 14 s (bands at 238 k-points) and 24 s (bands at 94 k-points) on 4 vCPUs (AMD EPYC).", "r²SCAN single point with band energies (6 atoms, 450 k-points, bands at 320 k-points): 10 s on 16 vCPUs (AMD EPYC).", "BoltzTraP2, band interpolation and Boltzmann transport, 2 runs (6 atoms, 5 bands): 10 s (94 irreducible k-points) and 11 s (238 irreducible k-points) on 4 vCPUs (Intel Xeon).", "Together these used 6.6 vCPU-minutes."]}}